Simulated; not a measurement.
{"formula": "C8H11Br3Ti", "space_group": "P-1", "property": "Bader charges", "method": {"name": "r²SCAN+rVV10, with Bader's analysis of the density", "program": "our DFT code", "known_error": "In our tests on over 100 crystals, our DFT code's and VASP's mean charges of an element differed by 0.01 e in the median, and by about 0.3 e at most, in perchlorates, where our DFT code's match a calculation with all the electrons."}, "notes": ["Sites are numbered by element in the order of the structure's list, and are given only where an element's atoms differ by 0.05 e or more.", "A Bader charge is not an oxidation state: in a salt it's usually smaller, and in an alloy it also counts how the atoms share the space.", "Our own script averages the atoms' charges, and gives any maximum of the density on a bond between two like atoms of a non-metal or metalloid to those atoms.", "The remaining notes are on the crystal's structure and ground state.", "In a crystal of molecules, the gap in r²SCAN+rVV10 was typically 35 to 45% narrower than by G₀W₀ in our tests."], "values": {"mean_charges_e": {"Ti": 1.83, "C": -0.1, "H": 0.05, "Br": -0.54}, "charges_of_unlike_sites_e": {"C1": -0.01, "C2": -0.13, "C3": -0.18, "C4": -0.13, "C5": -0.01, "C6": -0.19, "C7": -0.13, "C8": -0.01, "H1": 0.03, "H2": 0.04, "H3": 0.04, "H4": 0.1, "H5": 0.03, "H6": 0.04, "H7": 0.11, "H8": 0.05, "H9": 0.05, "H10": 0.05, "H11": 0.04}, "mean_basin_volumes_Å3": {"Ti": 9.5, "C": 9.8, "H": 6.8, "Br": 39.2}}, "structure": {"cell": {"a": 6.742, "b": 8.427, "c": 10.985, "alpha": 93.53, "beta": 95, "gamma": 113.28}, "sites": [["Ti", "2i", 0.0486, 0.1962, 0.2169], ["C", "2i", 0.1894, 0.5219, 0.7393], ["C", "2i", 0.2341, 0.7073, 0.7739], ["C", "2i", 0.2492, 0.7867, 0.8939], ["C", "2i", 0.2727, 0.8384, 0.6919], ["C", "2i", 0.2913, 0.8157, 0.5587], ["C", "2i", 0.2941, 0.9642, 0.8863], ["C", "2i", 0.3112, 0.9977, 0.7618], ["C", "2i", 0.3735, 0.1707, 0.715], ["H", "2i", 0.0647, 0.4648, 0.6604], ["H", "2i", 0.138, 0.445, 0.8159], ["H", "2i", 0.2043, 0.6806, 0.5203], ["H", "2i", 0.2252, 0.7207, 0.976], ["H", "2i", 0.2303, 0.8959, 0.5056], ["H", "2i", 0.2735, 0.1665, 0.6302], ["H", "2i", 0.3086, 0.0587, 0.9615], ["H", "2i", 0.3375, 0.5119, 0.7135], ["H", "2i", 0.3608, 0.2643, 0.7835], ["H", "2i", 0.4629, 0.8534, 0.5467], ["H", "2i", 0.4573, 0.7812, 0.3045], ["Br", "2i", 0.1455, 0.9518, 0.2061], ["Br", "2i", 0.2416, 0.3513, 0.4104], ["Br", "2i", 0.2592, 0.3781, 0.0749]], "relaxed_in": "r²SCAN+rVV10", "starting_structure": "a measured one from the Crystallography Open Database"}, "ground_state": {"method": "r²SCAN+rVV10", "program": "our DFT code", "energy_above_hull_meV_per_atom": 53, "magnetic_order": "none"}, "run_times": {"this_property": ["Our DFT code, r²SCAN+rVV10 single point with Bader charges (46 atoms, 80 k-points): 29 s on 16 vCPUs (AMD EPYC)."]}}